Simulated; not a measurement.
{"formula": "Sr3MgPtO6", "space_group": "R-3c", "property": "point defect", "of": {"defect": "Sr vacancy"}, "method": {"name": "r²SCAN supercell at one k-point, searched from several starting structures in PBEsol, corrected for its size, and set against HSE06's band edges", "program": "VASP 6.6.1, with our DFT code for the band edges and the permittivity, and pydefect 0.10.1 for the correction", "known_error": "This sort of defect wasn't checked systematically, but donors' levels deeper than 0.1 eV were 0.4 eV from measured ones on average, and anion vacancies' 0.6 eV, and localised holes were up to 0.8 eV too deep; formation energies were 0.5 eV off for Schottky and Frenkel pairs, nearly all in halides, and a like calculation of neutral oxygen vacancies was 0.8 eV off."}, "notes": ["Charges from +2 to −2 were calculated, in a supercell of 66 atoms whose images lie 9.6 Å apart. There, at one mean-value k-point, away from Γ, VASP relaxed 34 defect structures with PBEsol, and then, with r²SCAN, the best at each charge that the defect held. A relaxation stops, often at its first step in the second functional, once it is predicted to gain under 4 meV more in the first or 8 meV in the second, and that gain is counted. One that runs out of steps may have up to 50 meV left. The size correction (after Kumagai and Oba) uses a static permittivity of 11.6 to 11.9 by axis.", "At a charge of 0 or above, the vacancy's holes can bond the anions around it in many ways. So further starting structures brought those anions together, or moved one towards the empty site. The most promising new structures, if any, were also relaxed in r²SCAN, and count where it finds them clearly lower. A still lower one isn't ruled out.", "In such a compound of Pt, HSE06's gap may be too wide as well as too narrow, and the levels' depths err with it. The edges' error also passes into the formation energies of charged states, and of those with a shallow or localised carrier.", "The remaining notes are on the crystal's structure and ground state.", "In our tests on compounds of Rh, Ir, Pd, Pt or Au with oxygen or a halogen, the gap in r²SCAN was typically 30 to 50% narrower than HSE06's, which may itself be too wide."], "caution": "Some of these results are doubtful; see the notes after them.", "values": {"host_band_gap_eV": 4.49, "stable_charges": [0, -1, -2], "further_charges_may_be_stable": true, "transition_levels": [{"charges": "0/-1", "above_valence_band_eV": null, "below_conduction_band_eV": null}, {"charges": "-1/-2", "above_valence_band_eV": 1.16, "below_conduction_band_eV": 3.33, "kind": "hole localised at the defect"}], "formation_energy_with_fermi_level_at_valence_band_top_eV": {"0": null, "-1": 3.73, "-2": 4.89}, "formation_energy_with_fermi_level_in_mid_gap_eV": 0.4, "growth_for_these_energies": {"favours_the_defect": "most", "chemical_potentials_from_elements_at_0_K_eV": {"Sr": -5.25}, "in_equilibrium_with": ["O₂ gas at 1000 K and 1 bar", "solid MgO from the Materials Project", "solid SrPt₂O₄ (structure by analogy)"]}, "opposite_growth": {"chemical_potentials_from_elements_at_0_K_eV": {"Sr": -4.13}, "in_equilibrium_with": ["elemental Pt", "solid MgO from the Materials Project", "solid SrO from the Materials Project"], "adds_to_formation_energy_eV": 1.12}, "unpaired_electrons": {"-1": 1, "-2": 0}, "capture_of_a_carrier": {"charge_before": -1, "captures": "electron", "zero_phonon_line_eV": 3.33, "relaxation_energy_eV": 0.71, "mean_phonon_energy_meV": 68, "huang_rhys_factor": 10.5, "classical_barrier_to_nonradiative_capture_eV": 2.44, "emission_peak_if_radiative_eV": 2.62, "emission_width_at_300_K_eV": 0.55}}, "structure": {"cell": {"a": 9.637, "c": 11.114}, "sites": [["Sr", "18e", 0.3655, 0, 0.25], ["Mg", "6a", 0, 0, 0.25], ["Pt", "6b", 0, 0, 0], ["O", "36f", 0.0211, 0.1724, 0.3841]], "relaxed_in": "r²SCAN", "starting_structure": "a measured one from the Crystallography Open Database"}, "ground_state": {"method": "r²SCAN", "program": "our DFT code", "energy_above_hull_meV_per_atom": 0, "magnetic_order": "none"}, "notes_on_the_results": {"notes": ["Aligned by the mean electrostatic potential, HSE06's valence-band top lies 0.89 eV below r²SCAN's, and its conduction-band bottom 0.49 eV above r²SCAN's, whose gap is 3.11 eV with the supercell's settings. These values leave out spin–orbit coupling, which narrows the ground state's gap by 0.07 eV. Unless it is said below, a deep level stays put while those edges move, so its depth changes by that edge's shift.", "The level (0/−1) isn't given: a further hole may well be held like the one before it, but this method can't show how deeply. At the level (−1/−2) the hole is localised on a single Pt (one with 6 O neighbours). Its energy is taken from the orbital that it empties, in the distorted cell with that orbital filled, since r²SCAN would spread it out, and moves with the valence-band top from r²SCAN to HSE06. It isn't known whether the defect can turn positive.", "At a charge of −2, its 8 nearest O (at first 2.47 to 2.72 Å away) move about 0.15 Å outwards. At a charge of −1 the defect has the localised hole. 52% of its orbital is on one Pt, with 39% in all on four O nearby. The Pt's 6 bonds to O, of 2.04 Å, shorten by between 0.00 and 0.07 Å.", "At a charge of −1 the defect can capture an electron from the conduction-band bottom, which frees 3.33 eV. The atoms then move, by 1.6 amu^½ Å in mass-weighted distance, and give 0.71 eV to phonons, so the emission peaks at 2.62 eV. Of that relaxation, 0.33 eV is the correction for the cell's size, mostly for the ions' polarisation beyond it. The motion and its forces are only those within the cell. By the forces that set off that motion, the phonons' mean energy is 68 meV, and so the Huang–Rhys factor is 10. That makes the band 0.51 eV wide at half its height in the cold, and 0.55 eV at 300 K. The two states' parabolas cross 2.4 eV up, which is the classical barrier to capture without light. Any error in HSE06's gap passes into these energies. Stiff modes rule the phonons' mean energy, so the Huang–Rhys factor is a lower bound. The electron is taken from its band's edge, though by this method it first traps itself in this crystal, by 1.21 eV, which would lower the zero-phonon line by as much. In our tests in GaN, this method's emission peaks were 0.15 to 0.9 eV too low.", "These further numbers aren't settled. A state at a charge of 0 isn't counted, since this method can't put a further, loosely held hole on the same footing as the trapped first one. If it is counted, then by r²SCAN's own states, at +2, 0, −1 and −2, without the trapped one, (0/−1) lies 0.06 eV inside the valence band. A carrier in a wide orbital is counted from its band edge there, and moves with it from r²SCAN to HSE06. The energy of so spread a hole depends on the cell. At its one k-point, the perfect crystal's highest filled level lies 0.15 eV below the valence-band top.", "By this method a hole also traps itself in the perfect crystal, by 0.37 eV, so no more than the rest of its depth binds it to the defect.", "These numbers aren't settled, and are only for information. With the Fermi level at the valence-band top, the formation energy came out at 3.55 eV or less at a charge of 0. A bound isn't a run's energy, but that of the next charge with a weakly bound carrier added.", "With the Fermi level at the valence-band top, the formation energy is 6.30 eV at a charge of +2. By these runs that charge is never stable, and in a larger cell the defect may not keep it.", "O₂ is taken as no richer than at 1000 K and 1 bar, and all else is at 0 K. With the Fermi level less than 2.04 eV below the conduction-band bottom its energy is below zero, so it would form until it had pushed the Fermi level back."]}, "run_times": {"this_property": ["Our DFT code, r²SCAN single point (22 atoms, 32 k-points): 12 s on 4 vCPUs (AMD EPYC).", "Our DFT code, HSE06 single point with band energies (22 atoms, 3×3×3 k-mesh, bands at 3 k-points): 65 s on 16 vCPUs (AMD EPYC).", "Our DFT code, r²SCAN single point with band energies (22 atoms, 80 k-points, bands at 4 k-points): 21 s on 4 vCPUs (AMD EPYC).", "Our DFT code, r²SCAN DFPT Γ-point phonons, permittivity and Born charges with their ground state (22 atoms, 32 k-points, further k-points of its own for the field's response): 38 s on 16 vCPUs (AMD EPYC).", "pydefect, finite-size charge corrections, 31 runs: 2 to 3 s each on 4 vCPUs (AMD EPYC), summing to 68 s.", "Its runs, timed or not, include those on the perfect crystal, and any on an element, but not those behind its hull of competing phases."]}}